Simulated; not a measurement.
{"formula": "RbLiTiSe3", "space_group": "C2/c", "property": "band gap", "method": {"name": "HSE06, without phonons or spin–orbit coupling, but for the values that name the coupling", "program": "dft", "known_error": "In our tests on 150 semiconductors to which it gave 1 to 4 eV, HSE06 missed the measured gap by 0.3 eV on average, and was up to about 1 eV too narrow in ionic ones."}, "values": {"band_gap_eV": 1.58, "gap_type": "direct", "valence_top_at": "Γ", "conduction_bottom_at": "Γ", "least_direct_gap_eV": 1.58, "band_gap_with_spin_orbit_eV": 1.58}, "structure": {"cell": {"a": 7.032, "b": 13.041, "c": 6.858, "beta": 99.84}, "sites": [["Rb", "4e", 0, 0.2445, 0.25], ["Li", "4e", 0, 0.9297, 0.25], ["Ti", "4e", 0, 0.5567, 0.25], ["Se", "4e", 0, 0.7348, 0.25], ["Se", "8f", 0.2395, 0.4707, 0.5067]], "relaxed_in": "r²SCAN+rVV10", "starting_structure": "a calculated one, made by putting other elements into a structure from the Materials Project or the Crystallography Open Database and relaxing it with the learned potential PET-OMat"}, "ground_state": {"method": "r²SCAN+rVV10", "program": "dft", "energy_above_hull_meV_per_atom": 17, "band_gap_eV": 0.96, "magnetic_order": "none"}, "notes_on_the_results": {"notes": ["Spin–orbit coupling doesn't change the gap in r²SCAN on this structure, and so is taken not to change HSE06's."]}, "run_times": {"this_property": ["HSE06 single point with band energies (12 atoms, 45 k-points, bands at 5 k-points): 15 s on 16 vCPUs (AMD EPYC).", "r²SCAN single point, 2 runs (12 atoms): 10 s (32 k-points) and 27 s (135 k-points) on 4 vCPUs (Intel Xeon).", "r²SCAN single point with band energies (12 atoms, 80 k-points, bands at 110 k-points): 14 s on 16 vCPUs (AMD EPYC).", "r²SCAN single point with band energies (12 atoms, 80 k-points, bands at 5 k-points): 21 s on 4 vCPUs (AMD EPYC).", "r²SCAN+SOC single point with band energies (12 atoms, 45 k-points, with a search for the band edges over many further k-points): 12 s on 16 vCPUs (AMD EPYC).", "Together these used 15 vCPU-minutes.", "Of these, the runs added for a study of the band edges with spin–orbit coupling (methods run: r²SCAN, r²SCAN+SOC) used 11 vCPU-minutes.", "A calculation may also rest on runs that weren't added for it."]}}